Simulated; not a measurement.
{"title": "Selective deposition: binding and first reactions of Mo(NtBu)₂(NMe₂)₂ [bis(tert-butylimido)bis(dimethylamido)molybdenum] on Cu₂O(100) with 5.6 bridging OH per nm² (a model of copper's native oxide)", "notation": "A star marks what is bound to the surface. NtBu is tert-butylimido and NMe₂ is dimethylamido.", "series": [{"series": "Selective deposition: Mo(NtBu)₂(NMe₂)₂ [bis(tert-butylimido)bis(dimethylamido)molybdenum] on each surface", "what_changes": "the surface"}, {"series": "Selective deposition: each precursor on Cu₂O(100) with 5.6 bridging OH per nm² (a model of copper's native oxide)", "what_changes": "the precursor"}], "method": {"slab": "The slab was cut from the bulk crystal, with 4 planes of Cu, and an H on each outer O of both sides, so that every Cu is Cu(I) with two bonds. The whole slab was relaxed, and its lower half then held. Three anneals of 1.5 ps from 550 K in r²SCAN+rVV10 found no lower form. For this record DFT relaxed all but the 56 held atoms of the slab's 120 (Cu₆₄H₁₆O₄₀), in a periodic cell of 11.96 by 11.96 Å at 90° (1.43 nm²) that is 32.5 Å high.", "dft": "Plane-wave PAW DFT, with a cutoff of 540 eV (around which the plane waves fade out), the Γ point alone, Gaussian smearing of 0.01 eV and a dipole correction. Each gas is one molecule in a box, at the same cutoff. Structures were converged on r²SCAN+rVV10's own forces, to 0.03 eV/Å unless a doubt says otherwise, by our optimiser, in which a learned potential only chooses the next point. Each energy is then a single point with a search for lower electronic states, magnetic ones included. The values in HSE06-D3(BJ), optB88-vdW and rev-vdW-DF2 are such single points on r²SCAN+rVV10's structures, and not those methods' own minima or saddles. ωB97M-V was run only where r²SCAN+rVV10 gives the slab a gap of over 1.2 eV in all the states concerned.", "search_for_poses": "Poses of the whole molecule were proposed by the learned potential PET-MAD-S 1.6.0 and another learned potential, from 240 starts and by brief heating. DFT relaxed 6 of the lowest. The bound state is the lowest that stayed whole, of those and of the reactions' own starts, and a lower one may exist.", "search_for_reactions": "The sorts of reaction were chosen by rule, from the molecule's groups and the face's sites. Each was searched with the potential PET-MAD (PET-MAD-S 1.6, learned from r²SCAN without spin), with D3(BJ) added, from many docked starts at a few sites of each kind and from the lowest poses, by climbing from half-made bonds and by driving them. A second search with a learned potential proposed further paths. DFT followed the likeliest paths of the likeliest sorts, going by their tops and by how firmly their products are held. A product is its own path's, and a lower one may lie at another site. A saddle has a negative curvature in DFT, and was followed down on both sides. No barrier was searched for between the gas, the bound state and a path's own start. A lower path, or another reaction altogether, may exist.", "warnings": "The optimiser's points go through the program's interface for dynamics, which can warn of a trajectory's energy whenever the search jumps to an unrelated structure. A real change of electronic state at a given structure shows against its single point, and is then listed as a doubt.", "states": "All of these are r²SCAN+rVV10's, unless a key names another method. An atom's number is its place in the cell, and a bonded neighbour is any atom within about 1.3 times the sum of the covalent radii, which at a saddle can be a mere contact. Energies count from the surface before the step, with any arriving gas far away. An imaginary wavenumber is from DFT's curvature along a direction that the optimiser's model gave, so its size is a lower limit. A slab's gap and edges are those of the whole thin slab at its k-points, surface states and underside included, so they aren't the material's own. Where a molecule has no bound empty level, its LUMO is a state of its box. The dipole is the whole cell's, and is positive where its positive end is on top. Lists of vibrations hold the other atoms still, and so can give a smaller imaginary one. Positions are those of the molecule and the atoms that hold it, with the vacuum along +z."}, "known_errors": ["This method's transition states missed our check against measurements: r²SCAN+rVV10 put 18 of 19, mostly of small molecules on silicon and metals, lower against the gas than experiments do, and was off by 0.38 eV on average (76% of their mean size, or 3.7 decades in a rate at 250 °C), and rev-vdW-DF2 by 0.30 eV (59%). A second check judged r²SCAN+rVV10's mean errors by pass marks that we fixed beforehand. Its measurements are mostly of small molecules, and its desorptions mostly of weakly bound ones, near 200 K. The 55 free-energy barriers to desorption from metals were 22% off, mostly too high, which passes, but is no better than guessing one value for all (rev-vdW-DF2 was 30% off, mostly too low, and misses). Without Au and Ag r²SCAN+rVV10's error is 32%, which would miss. The 31 on bare oxides and graphite were 18% off, which passes (rev-vdW-DF2 was 29% off, and misses). The 20 prefactors of desorption were 1.5 decades off, mostly too high, which only just passes, but is no better than guessing one value for all. The 16 free-energy barriers to a first reaction on metals were 26% off, mostly too low, which misses (rev-vdW-DF2 was 26% off, mostly too low, and misses). The 14 free-energy barriers to a layer's decomposition on metals were 51% off, mostly too high, which misses, and is no better than guessing one value for all (rev-vdW-DF2 was 50% off, and misses). The worst was four times too high, in a perfect layer that left its fragments no free site, and 3 more layers gave no value. The 10 chances that a precursor reacts at a collision were 4.2 decades off, too high in 8, which misses, and is no better than guessing one value for all (rev-vdW-DF2 was 4.0 decades off, too high in 8, and misses). About half of those references are our estimates from the dose that saturates a face, whereas the calculation is for its best site. The 12 chances that H₂ or CH₄ reacts at a collision with a metal were 1.6 decades off, too high in 12, which passes (rev-vdW-DF2 was 1.0 decades off, too high in 10, and passes). The 43 full layers' densities were 27% off, which misses. On metals the outcome was right for 42 of 43 molecules that react on heating, and 18 of 27 that leave whole, which misses. Another 5 of its slowest cases hadn't ended. No rate was checked for a precursor of Mo, Ru or Hf, on a native oxide, or for any precursor on a layer.", "In r²SCAN+rVV10, 39 bound states moved by 0.02 eV on average (1% of the binding), and by 0.2 eV at most. The tops of 34 fastest reactions moved by 0.11 eV (11% of the barrier): four were lower by 0.1 to 0.5 eV, and three were higher, the worst by 0.8 and 1.2 eV. Once a slower reaction's top fell by 0.5 eV, which made it the fastest. Both searches share their potentials and their rules for sites, so they can miss the same path.", "Outside the rates, energies are electronic ones, extrapolated to no smearing, with no zero-point, thermal or entropy terms and no spin–orbit coupling. They hold for this slab and coverage, and the slab's size wasn't varied for this case.", "The face is one ideal slab, without steps, defects or impurities other than any that its description names, and it carries one such molecule in each cell.", "These are calculated steps on ideal slabs, and no forecast of whether or where a film grows, even where the methods agree. A rule that we built on such steps called 22 of 50 published cases of selective deposition rightly (44%), where always saying “no selectivity” gets 25."], "doubts": ["A real native oxide is disordered, can have Cu(II) at its top, and has the metal beneath it. This slab has none of those, and no Cu that lacks a bond."], "binding": {"value": {"quantity": "adsorption energy, which is negative where it binds. With its sign turned it's the barrier to desorption, if none lies in the way of adsorption", "eV": {"r²SCAN+rVV10": -1.35, "HSE06-D3(BJ)": -1.46, "optB88-vdW": -1.39, "rev-vdW-DF2": -1.03}, "agreement": "The slab's 4 methods with dispersion agree on the sign, and span 0.43 eV, or 32% of r²SCAN+rVV10's value."}, "relaxed_poses_above_the_lowest_in_r²SCAN+rVV10_eV": "0.00, 0.04, 0.08, 0.14, 0.22, 0.31. These are the relaxations' own energies, before any search for a lower magnetic state.", "held_by": "3 hydrogen bonds between its N and the face's H", "shortest_distances_Å": {"its N to the face's H": 1.93}, "states": {"the surface alone": {"bonded_neighbours_Å": {"H113": "O97 0.97", "H120": "O104 0.97"}, "bader_charges_e": {"H113": 0.57, "H120": 0.57}, "gap_eV": {"r²SCAN+rVV10": 1.15, "HSE06-D3(BJ)": 2.39}, "band_edges_from_the_vacuum_eV": {"r²SCAN+rVV10": {"highest_filled": -4.16, "lowest_empty": -3.0}, "HSE06-D3(BJ)": {"highest_filled": -4.9, "lowest_empty": -2.51}}, "dipole_e_Å": 0.01}, "the free molecule": {"bonded_neighbours_Å": {"Mo121": "N126 1.76, N140 1.76, N151 1.97, N160 1.97", "N140": "C137 1.44, Mo121 1.76", "N151": "C152 1.45, C150 1.45, Mo121 1.97"}, "bader_charges_e": {"Mo121": 2.28, "N140": -1.16, "N151": -1.19}, "homo_lumo_gap_eV": {"r²SCAN+rVV10": 3.37, "HSE06-D3(BJ)": 4.25}}, "the bound molecule": {"bonded_neighbours_Å": {"H113": "O97 0.98", "H120": "O104 0.98", "Mo121": "N126 1.74, N140 1.77, N160 1.99, N151 2.00", "N140": "C137 1.45, Mo121 1.77", "N151": "C150 1.46, C152 1.46, Mo121 2.00"}, "bader_charges_e": {"H113": 0.59, "H120": 0.59, "Mo121": 2.25, "N140": -1.13, "N151": -1.18, "sum over the atoms from the gas": 0.04}, "gap_eV": {"r²SCAN+rVV10": 1.16, "HSE06-D3(BJ)": 2.4}, "dipole_e_Å": 0.56}}, "vibrations": {"method": "r²SCAN+rVV10, harmonic, with imaginary wavenumbers written as negative", "moving_atoms": "C12H32MoN4", "zero_point_energy_less_the_reactants_eV": 0.06, "wavenumbers_per_cm": [3346, 3274, 3132, 3116, 3113, 3110, 3108, 3105, 3103, 3103, 3096, 3095, 3095, 3090, 3087, 3082, 3065, 3061, 3025, 3019, 3019, 3017, 3014, 3012, 3009, 3008, 2985, 2981, 2948, 2939, 2937, 2936, 1508, 1507, 1501, 1495, 1489, 1488, 1485, 1484, 1480, 1478, 1476, 1473, 1473, 1470, 1469, 1467, 1461, 1458, 1454, 1453, 1448, 1442, 1423, 1417, 1405, 1401, 1374, 1372, 1372, 1364, 1267, 1254, 1248, 1236, 1229, 1227, 1224, 1204, 1176, 1155, 1144, 1140, 1138, 1121, 1101, 1093, 1059, 1054, 1044, 1040, 1040, 1037, 989, 978, 963, 953, 944, 929, 925, 919, 918, 914, 812, 811, 803, 671, 638, 578, 574, 566, 543, 533, 507, 473, 396, 383, 378, 376, 362, 350, 323, 319, 304, 296, 292, 285, 276, 273, 251, 243, 240, 236, 235, 231, 218, 214, 203, 170, 154, 145, 139, 128, 113, 107, 96, 92, 77, 68, 54, 50, 43, 38, 35, 24, 19]}, "positions_Å": "O97 3.20 6.02 14.88; O104 -0.05 3.02 15.02; H113 2.63 6.07 15.67; H120 0.72 3.12 15.62; Mo121 1.08 5.03 17.95; C122 0.48 5.71 21.83; C123 0.97 4.47 21.07; C124 0.01 3.29 21.33; C125 2.39 4.09 21.53; N126 0.99 4.74 19.66; H127 -0.51 5.99 21.50; H128 1.16 6.55 21.66; H129 0.45 5.50 22.90; H130 0.35 2.41 20.78; H131 -0.02 3.05 22.39; H132 -0.99 3.55 21.00; H133 3.08 4.91 21.35; H134 2.74 3.22 20.97; H135 2.39 3.84 22.59; C136 4.53 6.86 17.83; C137 3.10 7.39 18.04; C138 2.85 7.68 19.52; C139 2.90 8.67 17.22; N140 2.16 6.38 17.57; H141 4.68 5.95 18.41; H142 4.71 6.65 16.78; H143 5.25 7.61 18.17; H144 1.83 8.03 19.67; H145 3.00 6.78 20.11; H146 3.54 8.45 19.87; H147 3.06 8.48 16.15; H148 3.61 9.43 17.52; H149 1.89 9.06 17.38; C150 3.27 3.25 16.85; N151 1.85 3.37 17.17; C152 1.35 2.10 17.71; H153 3.43 2.46 16.10; H154 3.67 4.17 16.45; H155 3.85 2.97 17.74; H156 1.48 1.30 16.96; H157 0.29 2.17 17.94; H158 1.90 1.82 18.62; C159 -1.75 4.58 17.77; N160 -0.75 5.56 17.38; C161 -1.21 6.93 17.66; H162 -1.39 3.57 17.57; H163 -2.66 4.71 17.18; H164 -2.01 4.66 18.84; H165 -0.51 7.65 17.23; H166 -1.30 7.11 18.74; H167 -2.19 7.09 17.20"}, "reactions": [{"sort": "exchange of its NMe₂ with the face's O–H", "equation": "O–H* + Mo(NtBu)₂(NMe₂)₂ → O–Mo(NtBu)₂(NMe₂)* + HNMe₂", "reacting_bonds": {"where_the_path's_search_began": "at an OH bonded to two Cu, with that group's own hydrogen", "bonds_to_form": ["H120–N151", "Mo121–O104"], "bonds_to_break": ["O104–H120"], "bonds_free_to_break_or_stay": ["Mo121–N151"]}, "outcome": "One saddle was found on the path.", "values": [{"quantity": "barrier, from the bound molecule to the highest saddle", "eV": {"r²SCAN+rVV10": 0.34, "HSE06-D3(BJ)": 0.4, "optB88-vdW": 0.42, "rev-vdW-DF2": 0.4}, "agreement": "The slab's 4 methods with dispersion span 0.08 eV, or 24% of r²SCAN+rVV10's value."}, {"quantity": "energy of the highest saddle, from the reactants apart", "eV": {"r²SCAN+rVV10": -1.01, "HSE06-D3(BJ)": -1.06, "optB88-vdW": -0.97, "rev-vdW-DF2": -0.62}, "agreement": "The slab's 4 methods with dispersion agree on the sign, and span 0.44 eV, or 44% of r²SCAN+rVV10's value."}, {"quantity": "reaction energy with all the products on the surface, from the reactants apart", "eV": {"r²SCAN+rVV10": -2.07, "HSE06-D3(BJ)": -2.05, "optB88-vdW": -1.99, "rev-vdW-DF2": -1.6}, "agreement": "The slab's 4 methods with dispersion agree on the sign, and span 0.47 eV, or 23% of r²SCAN+rVV10's value."}, {"quantity": "reaction energy with the by-product in the gas, from the reactants apart", "eV": {"r²SCAN+rVV10": -1.51, "HSE06-D3(BJ)": -1.76, "optB88-vdW": -1.52, "rev-vdW-DF2": -1.22}, "agreement": "The slab's 4 methods with dispersion agree on the sign, and span 0.54 eV, or 36% of r²SCAN+rVV10's value."}, {"quantity": "desorption energy of the by-product, which includes the surface's relaxation afterwards, with no barrier searched for", "eV": {"r²SCAN+rVV10": 0.56, "HSE06-D3(BJ)": 0.29, "optB88-vdW": 0.47, "rev-vdW-DF2": 0.38}, "agreement": "The slab's 4 methods with dispersion agree on the sign, and span 0.27 eV, or 48% of r²SCAN+rVV10's value."}], "states": [{"state": "the path's start", "is": "a minimum", "energy_eV": -1.35, "lengths_Å": {"H120–N151": 1.93, "Mo121–O104": 3.71, "O104–H120": 0.98, "Mo121–N151": 1.99}, "bonded_neighbours_Å": {"O104": "H120 0.98, Cu96 1.84, Cu88 1.84", "H120": "O104 0.98", "Mo121": "N126 1.74, N140 1.77, N151 1.99, N160 2.00", "N151": "C150 1.46, C152 1.46, Mo121 1.99"}, "bader_charges_e": {"O104": -1.19, "H120": 0.59, "Mo121": 2.25, "N151": -1.18, "sum over the atoms from the gas": 0.04}, "gap_eV": {"r²SCAN+rVV10": 1.16, "HSE06-D3(BJ)": 2.4}, "dipole_e_Å": 0.56}, {"state": "the saddle", "is": "a saddle", "energy_eV": -1.01, "lengths_Å": {"H120–N151": 1.45, "Mo121–O104": 2.41, "O104–H120": 1.09, "Mo121–N151": 2.12}, "angles_deg": {"O104–H120–N151": 142, "Mo121–N151–H120": 78, "H120–O104–Mo121": 71, "N151–Mo121–O104": 64}, "imaginary_wavenumber_per_cm": 110, "bonded_neighbours_Å": {"O104": "H120 1.09, Cu88 1.85, Cu96 1.88, Mo121 2.41", "H120": "O104 1.09", "Mo121": "N126 1.74, N140 1.77, N160 2.05, N151 2.12, O104 2.41", "N151": "C150 1.46, C152 1.46, Mo121 2.12"}, "bader_charges_e": {"O104": -1.23, "H120": 0.58, "Mo121": 2.27, "N151": -1.18}, "gap_eV": {"r²SCAN+rVV10": 1.15, "HSE06-D3(BJ)": 2.38}, "dipole_e_Å": 0.55}, {"state": "the path's end", "is": "a minimum", "energy_eV": -2.07, "lengths_Å": {"H120–N151": 1.02, "Mo121–O104": 1.99, "O104–H120": 2.36, "Mo121–N151": 2.34}, "bonded_neighbours_Å": {"O104": "Cu88 1.83, Cu96 1.84, Mo121 1.99", "H120": "N151 1.02", "Mo121": "N126 1.75, N140 1.78, N160 2.07, N151 2.34, O104 1.99", "N151": "H120 1.02, C150 1.47, C152 1.48, Mo121 2.34"}, "bader_charges_e": {"O104": -1.17, "H120": 0.36, "Mo121": 2.35, "N151": -1.07}, "gap_eV": {"r²SCAN+rVV10": 1.15, "HSE06-D3(BJ)": 2.38}, "dipole_e_Å": 0.47}, {"state": "the surface after the step", "is": "a minimum", "lengths_Å": {"Mo121–O104": 1.91}, "bonded_neighbours_Å": {"O104": "Cu96 1.82, Cu88 1.83, Mo121 1.91", "Mo121": "N126 1.74, N140 1.78, N160 1.98, O104 1.91"}, "bader_charges_e": {"O104": -1.17, "Mo121": 2.31}, "gap_eV": {"r²SCAN+rVV10": 1.15, "HSE06-D3(BJ)": 2.39}, "band_edges_from_the_vacuum_eV": {"r²SCAN+rVV10": {"highest_filled": -3.78, "lowest_empty": -2.63}, "HSE06-D3(BJ)": {"highest_filled": -4.51, "lowest_empty": -2.12}}, "dipole_e_Å": 0.31}, {"state": "the leaving gas", "is": "a molecule of C₂H₇N", "lengths_Å": {"H120–N151": 1.01}, "bonded_neighbours_Å": {"H120": "N151 1.01", "N151": "H120 1.01, C150 1.45, C152 1.45"}, "bader_charges_e": {"H120": 0.34, "N151": -1.03}, "homo_lumo_gap_eV": {"r²SCAN+rVV10": 5.15, "HSE06-D3(BJ)": 5.61}}], "vibrations_at_its_top": {"method": "r²SCAN+rVV10, harmonic, with imaginary wavenumbers written as negative", "moving_atoms": "C12H33CuMoN4O", "zero_point_energy_less_the_reactants_eV": 0.02, "wavenumbers_per_cm": [3339, 3176, 3131, 3123, 3118, 3111, 3111, 3106, 3106, 3102, 3100, 3098, 3095, 3093, 3084, 3073, 3057, 3050, 3029, 3028, 3027, 3023, 3022, 3018, 3011, 3001, 2993, 2973, 2956, 2943, 2942, 2915, 1785, 1513, 1509, 1503, 1495, 1491, 1490, 1490, 1486, 1483, 1479, 1477, 1477, 1475, 1473, 1469, 1467, 1466, 1460, 1458, 1457, 1444, 1435, 1420, 1410, 1406, 1405, 1376, 1375, 1374, 1370, 1339, 1256, 1252, 1240, 1237, 1230, 1225, 1223, 1201, 1175, 1170, 1152, 1147, 1138, 1107, 1105, 1102, 1062, 1058, 1047, 1043, 1039, 1039, 1001, 980, 974, 969, 953, 930, 925, 919, 918, 915, 906, 853, 813, 810, 732, 635, 581, 575, 562, 543, 530, 513, 482, 468, 456, 413, 389, 387, 383, 364, 352, 326, 322, 305, 302, 296, 288, 285, 284, 275, 265, 263, 253, 248, 236, 231, 227, 221, 207, 191, 182, 172, 157, 147, 138, 125, 115, 113, 99, 92, 88, 80, 68, 61, 61, 47, 39, 34, 29, -135]}, "positions_Å": {"the saddle": "Cu88 0.10 4.47 13.93; Cu96 -0.08 1.78 13.95; O104 0.17 3.15 15.22; H120 1.15 2.85 15.61; Mo121 0.50 4.17 17.38; C122 -0.72 4.23 21.18; C123 0.09 3.20 20.38; C124 -0.67 1.87 20.36; C125 1.47 3.01 21.00; N126 0.25 3.67 19.02; H127 -1.72 4.34 20.76; H128 -0.23 5.20 21.18; H129 -0.81 3.89 22.22; H130 -0.11 1.11 19.80; H131 -0.81 1.51 21.38; H132 -1.64 1.99 19.89; H133 2.03 3.94 21.03; H134 2.05 2.28 20.43; H135 1.37 2.64 22.02; C136 3.63 6.31 18.26; C137 2.15 6.67 18.17; C138 1.55 6.76 19.57; C139 1.98 8.02 17.46; N140 1.46 5.65 17.38; H141 3.76 5.36 18.77; H142 4.08 6.23 17.26; H143 4.17 7.08 18.82; H144 0.48 7.00 19.52; H145 1.66 5.81 20.09; H146 2.06 7.54 20.14; H147 2.43 7.99 16.46; H148 2.49 8.81 18.03; H149 0.92 8.28 17.39; C150 3.30 2.88 17.06; N151 1.88 2.66 16.84; C152 1.47 1.34 17.30; H153 3.88 2.07 16.59; H154 3.63 3.82 16.61; H155 3.55 2.89 18.13; H156 1.99 0.56 16.73; H157 0.39 1.20 17.15; H158 1.69 1.20 18.37; C159 -2.38 3.76 17.05; N160 -1.40 4.83 16.95; C161 -1.82 5.96 17.77; H162 -2.07 2.90 16.44; H163 -3.36 4.10 16.67; H164 -2.52 3.42 18.09; H165 -1.16 6.81 17.60; H166 -1.81 5.73 18.85; H167 -2.84 6.26 17.50", "the surface after the step": "Cu88 0.07 4.50 13.74; Cu96 0.07 1.58 13.85; O104 0.16 3.08 14.88; Mo121 0.16 3.58 16.72; C122 -0.29 1.05 19.79; C123 0.25 0.87 18.36; C124 -0.60 -0.15 17.60; C125 1.71 0.39 18.39; N126 0.18 2.12 17.67; H127 -1.32 1.40 19.76; H128 0.31 1.78 20.33; H129 -0.26 0.10 20.32; H130 -0.24 -0.25 16.57; H131 -0.56 -1.13 18.07; H132 -1.65 0.18 17.59; H133 2.34 1.10 18.93; H134 2.09 0.28 17.37; H135 1.77 -0.58 18.90; C136 3.83 4.00 17.58; C137 2.63 4.81 18.09; C138 2.22 4.32 19.48; C139 2.99 6.30 18.17; N140 1.52 4.64 17.17; H141 3.56 2.94 17.51; H142 4.13 4.35 16.59; H143 4.67 4.11 18.26; H144 1.36 4.89 19.85; H145 1.95 3.27 19.45; H146 3.05 4.44 20.19; H147 3.35 6.67 17.21; H148 3.77 6.46 18.91; H149 2.11 6.89 18.46; C159 -2.68 3.79 17.32; N160 -1.47 4.59 17.20; C161 -1.52 5.77 18.05; H162 -2.64 2.94 16.63; H163 -3.56 4.40 17.05; H164 -2.82 3.41 18.34; H165 -0.62 6.37 17.91; H166 -1.60 5.50 19.11; H167 -2.39 6.38 17.80"}}, {"sort": "addition of the face's O–H to its tert-butylimido ligand", "equation": "O–H* + Mo(NtBu)₂(NMe₂)₂ → O–Mo(NtBu)(NHtBu)(NMe₂)₂*", "outcome": "The path that DFT followed, whose products are given, has its saddle 0.13 eV higher in r²SCAN+rVV10. Another proposed top converged to a lower conformer of that saddle, at the same site or an equivalent one. It wasn't followed down, and is given as an approximate top.", "doubts": ["Some of these results are doubtful; see the notes after them."], "values": [{"quantity": "barrier, from the bound molecule to the approximate top", "eV": {"r²SCAN+rVV10": 0.73, "HSE06-D3(BJ)": 1.01, "optB88-vdW": 0.82, "rev-vdW-DF2": 0.79}, "agreement": "The slab's 4 methods with dispersion span 0.28 eV, or 38% of r²SCAN+rVV10's value."}, {"quantity": "energy of the approximate top, from the reactants apart", "eV": {"r²SCAN+rVV10": -0.62, "HSE06-D3(BJ)": -0.44, "optB88-vdW": -0.57, "rev-vdW-DF2": -0.24}, "agreement": "The slab's 4 methods with dispersion agree on the sign, and span 0.38 eV, or 61% of r²SCAN+rVV10's value."}, {"quantity": "reaction energy with all the products on the surface, from the reactants apart", "eV": {"r²SCAN+rVV10": -1.68, "HSE06-D3(BJ)": -1.53, "optB88-vdW": -1.62, "rev-vdW-DF2": -1.2}, "agreement": "The slab's 4 methods with dispersion agree on the sign, and span 0.48 eV, or 29% of r²SCAN+rVV10's value."}], "states": [{"state": "the approximate top", "lengths_Å": {"H113–N140": 1.15, "Mo121–O97": 2.74, "O97–H113": 1.38}, "bonded_neighbours_Å": {"O97": "Cu89 1.81, Cu81 1.82", "H113": "N140 1.15", "Mo121": "N126 1.73, N140 1.85, N160 1.98, N151 1.98", "N140": "H113 1.15, C137 1.46, Mo121 1.85"}, "bader_charges_e": {"O97": -1.18, "H113": 0.53, "Mo121": 2.29, "N140": -1.22}, "gap_eV": {"r²SCAN+rVV10": 1.04, "HSE06-D3(BJ)": 2.05}, "dipole_e_Å": 0.88}, {"state": "the path's end", "is": "a minimum", "energy_eV": -1.68, "lengths_Å": {"H117–N126": 1.02, "Mo121–O101": 1.92, "O101–H117": 2.46}, "bonded_neighbours_Å": {"O101": "Cu85 1.84, Cu93 1.87, Mo121 1.92", "H117": "N126 1.02", "Mo121": "N140 1.73, N160 1.94, N126 2.08, N151 2.12, O101 1.92", "N126": "H117 1.02, C123 1.48, Mo121 2.08"}, "bader_charges_e": {"O101": -1.15, "H117": 0.32, "Mo121": 2.41, "N126": -1.17, "sum over the atoms from the gas": 0.2}, "gap_eV": {"r²SCAN+rVV10": 1.12, "HSE06-D3(BJ)": 2.1}, "dipole_e_Å": 0.44}], "notes_on_the_results": {"doubts": ["Its saddle is DFT's version of a proposed path's top, and wasn't joined to the reactants and the product, so a higher one may lie on the way."]}}, {"sort": "scission of its Mo–NMe₂ bond", "equation": "Mo(NtBu)₂(NMe₂)₂ → Mo(NtBu)₂(NMe₂)* + NMe₂*, with further changes of bonds", "reacting_bonds": {"where_the_path's_search_began": "with the molecule's Mo brought to an OH bonded to two Cu, and its N to a Cu atom bonded to two O, across the bond between those", "bonds_to_form": ["Mo121–O97", "N151–Cu81"], "bonds_to_break": ["Mo121–N151"], "bonds_free_to_break_or_stay": ["O97–Cu81"]}, "outcome": "Two saddles were found on the path. Another proposed path has a saddle 0.10 eV lower in r²SCAN+rVV10, but was passed over, as its product was poorer or its other stages higher or not found. The product has a lower form, which a learned potential found and DFT relaxed, and the way to it wasn't calculated. The reaction energy is that form's.", "values": [{"quantity": "barrier, from the bound molecule to the highest saddle", "eV": {"r²SCAN+rVV10": 0.98, "HSE06-D3(BJ)": 1.0, "optB88-vdW": 1.07, "rev-vdW-DF2": 1.08}, "agreement": "The slab's 4 methods with dispersion span 0.10 eV, or 10% of r²SCAN+rVV10's value."}, {"quantity": "energy of the highest saddle, from the reactants apart", "eV": {"r²SCAN+rVV10": -0.36, "HSE06-D3(BJ)": -0.45, "optB88-vdW": -0.32, "rev-vdW-DF2": 0.06}, "agreement": "The slab's 4 methods with dispersion disagree on the sign, and span 0.51 eV, or 142% of r²SCAN+rVV10's value."}, {"quantity": "reaction energy with all the products on the surface, from the reactants apart", "eV": {"r²SCAN+rVV10": -1.84, "HSE06-D3(BJ)": -1.89, "optB88-vdW": -1.89, "rev-vdW-DF2": -1.51}, "agreement": "The slab's 4 methods with dispersion agree on the sign, and span 0.38 eV, or 21% of r²SCAN+rVV10's value."}], "notes": ["Where two minima follow each other on the path, the saddle between them wasn't located. They can differ in conformation or in bonding."], "states": [{"state": "saddle 2", "is": "a saddle", "energy_eV": -0.36, "lengths_Å": {"Mo121–O97": 2.02, "N151–Cu81": 1.87, "Mo121–N151": 3.03, "O97–Cu81": 3.09}, "angles_deg": {"N151–Mo121–O97": 58, "Cu81–O97–Mo121": 114, "Mo121–N151–Cu81": 122, "O97–Cu81–N151": 57}, "imaginary_wavenumber_per_cm": 111, "bonded_neighbours_Å": {"Cu81": "O74 1.85, N151 1.87, Cu91 2.53", "O97": "H113 1.01, Cu89 1.82, Mo121 2.02", "Mo121": "N140 1.75, N126 1.75, N160 1.96, O97 2.02", "N151": "C152 1.46, C150 1.46, Cu81 1.87"}, "bader_charges_e": {"Cu81": 0.54, "O97": -1.25, "Mo121": 2.3, "N151": -1.14, "sum over the atoms from the gas": 0.12}, "gap_eV": {"r²SCAN+rVV10": 1.15, "HSE06-D3(BJ)": 2.38}, "dipole_e_Å": 0.37, "other_bonds_since_the_reactants": "Cu81–Cu91 formed"}, {"state": "the settled product", "bonded_neighbours_Å": {"Cu81": "O74 1.83, N151 1.90", "O97": "Cu89 1.81, Mo121 1.87", "Mo121": "N126 1.74, N140 1.79, N160 2.01, O97 1.87", "N151": "H113 1.03, C152 1.48, C150 1.48, Cu81 1.90"}, "bader_charges_e": {"Cu81": 0.56, "O97": -1.14, "Mo121": 2.33, "N151": -1.06}, "gap_eV": {"r²SCAN+rVV10": 1.15, "HSE06-D3(BJ)": 2.39}, "dipole_e_Å": 0.46}], "notes_on_the_results": {"doubts": ["By the path's end, H113–N151 formed, and O97–H113 parted too. The energies include that."]}}], "rates": {"about": "Rates are by transition-state theory, from each named method's energies on r²SCAN+rVV10's structures, with a value for each temperature. The spread is the range of the methods' logarithms. rev-vdW-DF2 and optB88-vdW are close kin, so their agreement shows little. Gases are ideal, with their translation, rigid rotation, symmetry number and spin. Calculated vibrations are r²SCAN+rVV10's harmonic ones, of the whole molecule and of the surface's light atoms that it engages. A small imaginary one counts as real, and any under 50 cm⁻¹ is raised to that. Estimated vibrations come from a rule of ours, which turns a gas's rigid motions into soft vibrations and is fitted to calculated ones, so their prefactors are only typical ones. On 919 calculated states, most of them outside that fit, it misses the free energy's thermal part by 12% on average (about 13-fold in a rate at 280 °C), and by far more with bulky ligands, so it's shifted to match a like calculated state where there is one. Every site is taken to cover 0.2 nm², to match the calculated one, to ignore its neighbours and to trap each molecule that strikes it while it's empty. Desorption follows from that by detailed balance. “At once” marks a constant over kT/h, about 10¹³ s⁻¹, where this theory fails and no spread is given. A reaction's rate is how fast an unreacted site is converted for good, if that were its only reaction. A product can fall back until its by-product leaves, or until a further step uses it up, which is assumed to take a second. Only the time that a site spends unreacted is counted, so a rate can exceed that step's. The rate includes the wait for a molecule, so it can't exceed the collisions, and methods that all reach that limit may still differ on the barrier. Tunnelling, other conformers and a weakly bound molecule's free gliding are left out, so the spread isn't the whole error. These are single steps on an ideal face, and not rates of growth.", "celsius": [150, 250, 350, 450], "gas_pressure_Pa": 10, "log10_collisions_with_a_site_per_second": [4.2, 4.1, 4.1, 4.0], "the_whole_molecule": {"vibrations": "calculated", "entropy_of_adsorption_J_per_mol_K_at_250_C_and_1_bar": -249, "desorption": {"log10_prefactor_per_second_at_250_C": 20.9, "arrhenius_activation_energy_eV_at_250_C": {"r²SCAN+rVV10": 1.25, "rev-vdW-DF2": 0.93, "optB88-vdW": 1.3, "HSE06-D3(BJ)": 1.36}, "log10_rate_constant_per_second": {"r²SCAN+rVV10": [5.9, 8.8, 10.7, 12.1], "rev-vdW-DF2": [9.8, 11.9, "at once", "at once"], "optB88-vdW": [5.4, 8.4, 10.4, 11.8], "HSE06-D3(BJ)": [4.6, 7.8, 9.9, 11.4], "spread": [5.2, 4.1, null, null]}}, "log10_share_of_sites_taken_if_it_did_not_react": {"r²SCAN+rVV10": [-1.8, -4.7, -6.7, -8.1], "rev-vdW-DF2": [-5.6, -7.8, -9.3, -10.3], "optB88-vdW": [-1.3, -4.3, -6.3, -7.8], "HSE06-D3(BJ)": [-0.6, -3.7, -5.8, -7.3], "spread": [5.0, 4.1, 3.5, 3.0]}}, "reactions": [{"equation": "O–H* + Mo(NtBu)₂(NMe₂)₂ → O–Mo(NtBu)₂(NMe₂)* + HNMe₂", "vibrations": "calculated", "over_its_transition_state_from_the_bound_molecule": {"log10_prefactor_per_second_at_250_C": 10.8, "arrhenius_activation_energy_eV_at_250_C": {"r²SCAN+rVV10": 0.26, "rev-vdW-DF2": 0.33, "optB88-vdW": 0.35, "HSE06-D3(BJ)": 0.32}, "log10_rate_constant_per_second": {"r²SCAN+rVV10": [7.7, 8.3, 8.7, 9.0], "rev-vdW-DF2": [6.9, 7.7, 8.2, 8.6], "optB88-vdW": [6.7, 7.5, 8.0, 8.4], "HSE06-D3(BJ)": [7.0, 7.7, 8.2, 8.6], "spread": [1.0, 0.8, 0.7, 0.6]}}, "log10_reverse_rate_constant_per_second": {"r²SCAN+rVV10": [2.2, 4.3, 5.8, 6.8], "rev-vdW-DF2": [3.1, 5.1, 6.4, 7.4], "optB88-vdW": [2.6, 4.7, 6.1, 7.1], "HSE06-D3(BJ)": [3.0, 5.0, 6.3, 7.3], "spread": [0.9, 0.8, 0.6, 0.6]}, "desorption_of_its_by_product": "at once", "log10_chance_that_a_colliding_molecule_reacts_before_it_leaves": {"r²SCAN+rVV10": [0.0, -0.6, -2.0, -3.1], "rev-vdW-DF2": [-2.8, -4.2, -5.1, -5.8], "optB88-vdW": [0.0, -0.9, -2.3, -3.4], "HSE06-D3(BJ)": [0.0, -0.3, -1.6, -2.8], "spread": [2.8, 3.9, 3.5, 3.0]}, "log10_rate_per_site_per_second_if_it_were_the_only_reaction": {"r²SCAN+rVV10": [4.1, 3.5, 2.0, 0.9], "rev-vdW-DF2": [1.3, -0.1, -1.1, -1.8], "optB88-vdW": [4.1, 3.2, 1.7, 0.7], "HSE06-D3(BJ)": [4.1, 3.8, 2.4, 1.3], "spread": [2.8, 3.9, 3.5, 3.1]}}, {"equation": "O–H* + Mo(NtBu)₂(NMe₂)₂ → O–Mo(NtBu)(NHtBu)(NMe₂)₂*", "note": "An approximate top stands in for its transition state, so its rate is rough. By r²SCAN+rVV10 at 150 °C its product mostly falls back, so its rate rests on the assumed further step, and would be higher if that is quicker.", "vibrations": "calculated and estimated", "over_its_transition_state_from_the_bound_molecule": {"log10_prefactor_per_second_at_250_C": 12.0, "log10_rate_constant_per_second": {"r²SCAN+rVV10": [4.4, 5.9, 6.8, 7.6], "rev-vdW-DF2": [3.7, 5.3, 6.4, 7.2], "optB88-vdW": [3.4, 5.0, 6.2, 7.0], "HSE06-D3(BJ)": [1.0, 3.1, 4.6, 5.6], "spread": [3.4, 2.8, 2.2, 2.0]}}, "log10_rate_per_site_per_second_if_it_were_the_only_reaction": {"r²SCAN+rVV10": [0.7, -3.1, -5.7, -7.6], "rev-vdW-DF2": [-5.0, -7.7, -9.5, -10.9], "optB88-vdW": [0.0, -3.6, -6.1, -8.0], "HSE06-D3(BJ)": [-1.2, -4.6, -6.9, -8.6], "spread": [5.7, 4.6, 3.8, 3.3]}}, {"equation": "Mo(NtBu)₂(NMe₂)₂ → Mo(NtBu)₂(NMe₂)* + NMe₂*, with further changes of bonds", "note": "By r²SCAN+rVV10 at 350 °C its product mostly falls back, so its rate rests on the assumed further step, and would be higher if that is quicker.", "vibrations": "calculated and estimated", "over_its_transition_state_from_the_bound_molecule": {"log10_prefactor_per_second_at_250_C": 10.8, "log10_rate_constant_per_second": {"r²SCAN+rVV10": [-0.6, 1.6, 3.1, 4.2], "rev-vdW-DF2": [-1.8, 0.6, 2.3, 3.4], "optB88-vdW": [-1.7, 0.7, 2.3, 3.5], "HSE06-D3(BJ)": [-0.9, 1.4, 2.9, 4.0], "spread": [1.2, 1.0, 0.8, 0.8]}}, "log10_rate_per_site_per_second_if_it_were_the_only_reaction": {"r²SCAN+rVV10": [-2.4, -3.1, -4.4, -6.4], "rev-vdW-DF2": [-7.4, -7.2, -7.3, -8.8], "optB88-vdW": [-3.0, -3.6, -4.3, -6.1], "HSE06-D3(BJ)": [-1.5, -2.3, -4.0, -6.1], "spread": [5.9, 4.9, 3.3, 2.7]}}]}, "run_times": ["placing of the adsorbate's starts, by geometry alone: 12 s on 4 vCPUs (Intel Xeon).", "relaxations with a learned potential, and not DFT, 2 runs (167 atoms): 3 to 43 s each on one shared H100.", "anneals by molecular dynamics, and relaxations with a learned potential, and not DFT, 4 runs (157 to 167 atoms): 36 to 61 s each on one shared H100.", "search for poses with the learned potential PET-MAD-S 1.6.0 and D3 (167 atoms): 2,371 s on 16 vCPUs (Intel Xeon).", "r²SCAN+rVV10 relaxation, with the learned potential PET-MAD choosing the steps, 16 runs (120 to 167 atoms): 53 to 309 s each on 16 vCPUs (AMD EPYC, Intel Xeon).", "r²SCAN+rVV10 single point, with a search for lower electronic states, 24 runs (120 to 167 atoms): 114 to 1,408 s each on 16 vCPUs (AMD EPYC, Intel Xeon).", "r²SCAN+rVV10 relaxation of a molecule in the DFT code, with the learned potential PET-MAD choosing the steps (47 atoms): 57 s on 16 vCPUs (AMD EPYC).", "r²SCAN+rVV10 single point of a molecule in the DFT code, with a search for lower electronic states (47 atoms): 56 s on 16 vCPUs (AMD EPYC).", "search for the step's paths with the learned potential PET-MAD and D3(BJ), 3 runs (167 atoms): 3,978 to 12,751 s each on 32 vCPUs (AMD EPYC, Intel Xeon).", "first guesses at the step's saddles with the learned potential PET-MAD and D3(BJ), 3 runs (167 atoms): 611 to 737 s each on 16 vCPUs (Intel Xeon).", "searches for saddles and their ends with a learned potential, and not DFT, 9 runs (167 atoms): 38 to 431 s each on one shared H100.", "turning groups about their bonds, with no energies, 3 runs: 3 s each on 4 vCPUs (AMD EPYC).", "checks of the proposed structures with the learned potential PET-MAD and D3(BJ), 3 runs (167 atoms): 236 to 418 s each on 8 vCPUs (AMD EPYC, Intel Xeon).", "r²SCAN+rVV10 search for saddles and their ends in the DFT code, with the learned potential PET-MAD choosing the steps, 3 runs (167 atoms): 5,638 to 11,698 s each on 32 vCPUs (Intel Xeon).", "r²SCAN+rVV10 relaxation of a molecule in the DFT code, with the learned potential PET-MAD choosing the steps (10 atoms): 37 s on 8 vCPUs (AMD EPYC).", "r²SCAN+rVV10 single point of a molecule in the DFT code, with a search for lower electronic states (10 atoms): 25 s on 8 vCPUs (AMD EPYC).", "rev-vdW-DF2 single point of a molecule in the DFT code, with a search for lower electronic states (47 atoms): 29 s on 16 vCPUs (AMD EPYC).", "optB88-vdW single point of a molecule in the DFT code, with a search for lower electronic states (47 atoms): 32 s on 16 vCPUs (AMD EPYC).", "HSE06-D3(BJ) single point of a molecule in the DFT code, with a search for lower electronic states (47 atoms): 15 s on one H200.", "rev-vdW-DF2 single point of a molecule in the DFT code, with a search for lower electronic states (10 atoms): 26 s on 8 vCPUs (Intel Xeon).", "optB88-vdW single point of a molecule in the DFT code, with a search for lower electronic states (10 atoms): 27 s on 8 vCPUs (Intel Xeon).", "HSE06-D3(BJ) single point of a molecule in the DFT code, with a search for lower electronic states (10 atoms): 31 s on 8 vCPUs (Intel Xeon).", "rev-vdW-DF2 single point, with a search for lower electronic states, 4 runs (120 to 167 atoms): 57 to 232 s each on 16 vCPUs (AMD EPYC, Intel Xeon).", "optB88-vdW single point, with a search for lower electronic states, 4 runs (120 to 167 atoms): 74 to 707 s each on 16 vCPUs (AMD EPYC, Intel Xeon).", "HSE06-D3(BJ) single point, with a search for lower electronic states (120 atoms): 23 s on one H200.", "rev-vdW-DF2 single points on 4 structures in the DFT code, with a search for lower electronic states, 2 runs (167 atoms): 458 to 580 s each on 16 vCPUs (AMD EPYC).", "optB88-vdW single points on 4 structures in the DFT code, with a search for lower electronic states, 2 runs (167 atoms): 431 to 577 s each on 16 vCPUs (AMD EPYC).", "HSE06-D3(BJ) single points on 4 structures in the DFT code, with a search for lower electronic states, 2 runs (167 atoms): 9,116 to 11,345 s each on 16 vCPUs (Intel Xeon).", "rev-vdW-DF2 single points on 3 structures in the DFT code, with a search for lower electronic states (167 atoms): 524 s on 16 vCPUs (AMD EPYC).", "optB88-vdW single points on 3 structures in the DFT code, with a search for lower electronic states (167 atoms): 324 s on 16 vCPUs (AMD EPYC).", "HSE06-D3(BJ) single points on 3 structures in the DFT code, with a search for lower electronic states (167 atoms): 2,867 s on 16 vCPUs (AMD EPYC).", "HSE06-D3(BJ) single point, with a search for lower electronic states, 3 runs (167 atoms): 1,247 to 2,555 s each on 16 vCPUs (Intel Xeon).", "r²SCAN+rVV10 force constants by finite differences in the DFT code, 41 runs (47 to 167 atoms): 222 to 3,037 s each on 16 vCPUs (AMD EPYC, Intel Xeon).", "r²SCAN+rVV10 force constants by finite differences in the DFT code (10 atoms): 680 s on 8 vCPUs (Intel Xeon)."]}